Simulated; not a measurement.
{"material": "amorphous Mg₀.₇La₀.₃O₁.₁₅ on 4H-SiC", "family": "amorphous insulators on GaN and silicon carbide", "design": {"channel": "4H-SiC", "host": "Mg", "guest": "La", "share": 0.3, "nitrogen": 0}, "what": "one periodic stack of amorphous Mg₀.₇La₀.₃O₁.₁₅ and 4H-SiC(0001), with two interfaces", "formula": "La14Mg33C120H24O66Si120", "method": "Quenched from the melt with the learned potential PET-MAD, and partly relaxed in r²SCAN with the channel's inner planes held. The barriers use this stack's line-up, HSE06 edges for the channel, and dielectric-dependent PBE0 edges for the vibrating glass. The channel is two mirrored halves, whose backs are capped with hydrogen and face each other across a gap.", "check_against_measurements": {"summary": "Barriers for holes were compared with 18 photoemission values from three groups, mostly of simple oxides on GaN. A change of insulator within one group's values was 0.63 eV off, against 1.03 eV for predicting no change, but among the metal oxides alone it was hardly better than predicting no change. Barriers for electrons failed the same check (1.6 eV off, no better than no change), and oxynitrides, the interface's own dipole and the other properties are unchecked.", "properties": {"barrier for holes": {"bar": "missed, with an error in a change of 0.63 eV, where 0.5 was allowed and predicting no change gives 1.03", "least_change_taken_as_resolved": "0.65 eV"}}, "failed": {"barrier for electrons": "an error in a change of 1.63 eV, against a bar of 0.50 and 1.60 for predicting no change"}}, "known_limit": "Against 12 measured cases on GaN and SiC, ten of this method's conduction edges were within about 0.8 eV, as often high as low. MgO's was about 3 eV too low, and that of an oxide of Al and Ti 1.5 eV too high. So a change in the barrier for electrons between insulators was no better than predicting none.", "caveats": ["By our own rule, a cell is partly crystallised if its cations' strongest Bragg peak is over half a perfect crystal's. Glassy ones have 0.15 to 0.4 of it, and some lie between.", "The hybrid's gaps of these glasses can miss those of real films by about 2 eV either way. Silica's is 9.9 eV against a measured 8.9 (Afanas'ev and Stesmans, 2000), and MgO's barriers on GaN are 2.3 eV for holes and 0.1 for electrons, against a measured 1.2 and 2.8 (Supardan and colleagues, 2019)."], "why_null": "On GaN, this method put the conduction edge about 3 eV too low for MgO, and 1.5 eV too high for an oxide of Al and Ti, so it gives no barrier for electrons for insulators like those.", "quench_ps": 13.8, "partly_crystallised": false, "strongest_bragg_peak_of_the_cations": 0.29, "barriers_ev": {"electrons": null, "holes": 2.831}, "r2scan_gap_at_one_k_point_ev": 1.936, "largest_force_left_ev_angstrom": 0.078, "structure_from_learned_potential": {"lattice_angstrom": [[9.228, 5.328, 0.0], [-9.228, 5.328, 0.0], [0.0, 0.0, 45.662]], "sites_fractional": [["Si", 0.0029, 0.5089, 0.5998], ["Si", 0.1693, 0.8366, 0.6002], ["Si", 0.0016, 0.999, 0.6018], ["Si", 0.1661, 0.3369, 0.6011], ["Si", 0.3371, 0.6687, 0.5983], ["Si", 0.3349, 0.1703, 0.6015], ["Si", 0.4979, 0.4988, 0.5997], ["Si", 0.6692, 0.8359, 0.6004], ["Si", 0.5061, 0.005, 0.6003], ["Si", 0.6683, 0.3367, 0.6001], ["Si", 0.8321, 0.669, 0.5999], ["Si", 0.8382, 0.172, 0.6013], ["C", 0.1707, 0.6718, 0.5858], ["C", 0.3366, 0.0039, 0.5874], ["C", 0.1669, 0.169, 0.5879], ["C", 0.3328, 0.4996, 0.586], ["C", 0.5033, 0.8373, 0.5861], ["C", 0.5001, 0.3343, 0.5863], ["C", 0.665, 0.6671, 0.5863], ["C", 0.8369, 0.0032, 0.5875], ["C", 0.6708, 0.1701, 0.5865], ["C", 0.8343, 0.5036, 0.5864], ["C", 0.0016, 0.8344, 0.5866], ["C", 0.0022, 0.3389, 0.5868], ["Si", 0.1671, 0.6676, 0.5447], ["Si", 0.3339, 0.0008, 0.5454], ["Si", 0.1665, 0.167, 0.5458], ["Si", 0.3329, 0.4993, 0.5448], ["Si", 0.5008, 0.8343, 0.5449], ["Si", 0.4997, 0.3332, 0.5451], ["Si", 0.6662, 0.6665, 0.545], ["Si", 0.8341, 0.0007, 0.5456], ["Si", 0.6675, 0.1671, 0.5452], ["Si", 0.8333, 0.5005, 0.5451], ["Si", 0.0002, 0.8336, 0.5452], ["Si", 0.0003, 0.3341, 0.5453], ["C", 0.1667, 0.5, 0.5314], ["C", 0.3333, 0.8333, 0.5314], ["C", 0.1667, 1.0, 0.5314], ["C", 0.3333, 0.3333, 0.5314], ["C", 0.5, 0.6667, 0.5314], ["C", 0.5, 0.1667, 0.5314], ["C", 0.6667, 0.5, 0.5314], ["C", 0.8333, 0.8333, 0.5314], ["C", 0.6667, 1.0, 0.5314], ["C", 0.8333, 0.3333, 0.5314], ["C", 0.0, 0.6667, 0.5314], ["C", 0.0, 0.1667, 0.5314], ["Si", 0.1667, 0.5, 0.4899], ["Si", 0.3333, 0.8333, 0.4899], ["Si", 0.1667, 1.0, 0.4899], ["Si", 0.3333, 0.3333, 0.4899], ["Si", 0.5, 0.6667, 0.4899], ["Si", 0.5, 0.1667, 0.4899], ["Si", 0.6667, 0.5, 0.4899], ["Si", 0.8333, 0.8333, 0.4899], ["Si", 0.6667, 1.0, 0.4899], ["Si", 0.8333, 0.3333, 0.4899], ["Si", 0.0, 0.6667, 0.4899], ["Si", 0.0, 0.1667, 0.4899], ["C", 0.1667, 0.6667, 0.4761], ["C", 0.3333, 0.0, 0.4761], ["C", 0.1667, 0.1667, 0.4761], ["C", 0.3333, 0.5, 0.4761], ["C", 0.5, 0.8333, 0.4761], ["C", 0.5, 0.3333, 0.4761], ["C", 0.6667, 0.6667, 0.4761], ["C", 0.8333, 0.0, 0.4761], ["C", 0.6667, 0.1667, 0.4761], ["C", 0.8333, 0.5, 0.4761], ["C", 0.0, 0.8333, 0.4761], ["C", 0.0, 0.3333, 0.4761], ["Si", 0.1667, 0.6667, 0.4347], ["Si", 0.3333, 0.0, 0.4347], ["Si", 0.1667, 0.1667, 0.4347], ["Si", 0.3333, 0.5, 0.4347], ["Si", 0.5, 0.8333, 0.4347], ["Si", 0.5, 0.3333, 0.4347], ["Si", 0.6667, 0.6667, 0.4347], ["Si", 0.8333, 0.0, 0.4347], ["Si", 0.6667, 0.1667, 0.4347], ["Si", 0.8333, 0.5, 0.4347], ["Si", 0.0, 0.8333, 0.4347], ["Si", 0.0, 0.3333, 0.4347], ["C", 1.0, 0.5, 0.4211], ["C", 0.1667, 0.8333, 0.4211], ["C", 0.0, 0.0, 0.4211], ["C", 0.1667, 0.3333, 0.4211], ["C", 0.3333, 0.6667, 0.4211], ["C", 0.3333, 0.1667, 0.4211], ["C", 0.5, 0.5, 0.4211], ["C", 0.6667, 0.8333, 0.4211], ["C", 0.5, 1.0, 0.4211], ["C", 0.6667, 0.3333, 0.4211], ["C", 0.8333, 0.6667, 0.4211], ["C", 0.8333, 0.1667, 0.4211], ["Si", 1.0, 0.5, 0.3796], ["Si", 0.1667, 0.8333, 0.3796], ["Si", 0.0, 0.0, 0.3796], ["Si", 0.1667, 0.3333, 0.3796], ["Si", 0.3333, 0.6667, 0.3796], ["Si", 0.3333, 0.1667, 0.3796], ["Si", 0.5, 0.5, 0.3796], ["Si", 0.6667, 0.8333, 0.3796], ["Si", 0.5, 1.0, 0.3796], ["Si", 0.6667, 0.3333, 0.3796], ["Si", 0.8333, 0.6667, 0.3796], ["Si", 0.8333, 0.1667, 0.3796], ["C", 0.1667, 0.6667, 0.3658], ["C", 0.3333, 0.0, 0.3658], ["C", 0.1667, 0.1667, 0.3658], ["C", 0.3333, 0.5, 0.3658], ["C", 0.5, 0.8333, 0.3658], ["C", 0.5, 0.3333, 0.3658], ["C", 0.6667, 0.6667, 0.3658], ["C", 0.8333, 0.0, 0.3658], ["C", 0.6667, 0.1667, 0.3658], ["C", 0.8333, 0.5, 0.3658], ["C", 0.0, 0.8333, 0.3658], ["C", 0.0, 0.3333, 0.3658], ["H", 0.1667, 0.6667, 0.3423], ["H", 0.3333, 0.0, 0.3423], ["H", 0.1667, 0.1667, 0.3423], ["H", 0.3333, 0.5, 0.3423], ["H", 0.5, 0.8333, 0.3423], ["H", 0.5, 0.3333, 0.3423], ["H", 0.6667, 0.6667, 0.3423], ["H", 0.8333, 0.0, 0.3423], ["H", 0.6667, 0.1667, 0.3423], ["H", 0.8333, 0.5, 0.3423], ["H", 0.0, 0.8333, 0.3423], ["H", 0.0, 0.3333, 0.3423], ["Si", 0.0026, 0.5039, 0.9983], ["Si", 0.1683, 0.8355, 0.9989], ["Si", 0.9989, 0.002, 0.0002], ["Si", 0.1613, 0.3298, 0.0001], ["Si", 0.3332, 0.6684, 0.9994], ["Si", 0.3308, 0.1658, 0.0003], ["Si", 0.4954, 0.4982, 0.0007], ["Si", 0.6664, 0.8317, 0.0007], ["Si", 0.499, 0.0028, 0.0008], ["Si", 0.6648, 0.3334, 0.9988], ["Si", 0.8301, 0.6641, 0.9999], ["Si", 0.83, 0.1667, 0.9995], ["C", 0.1675, 0.6696, 0.0131], ["C", 0.3308, 0.9994, 0.0141], ["C", 0.1649, 0.1663, 0.0142], ["C", 0.3296, 0.4994, 0.0135], ["C", 0.4999, 0.8341, 0.0135], ["C", 0.4987, 0.3333, 0.0137], ["C", 0.6645, 0.6641, 0.014], ["C", 0.8319, 0.0004, 0.0139], ["C", 0.6659, 0.1687, 0.0137], ["C", 0.8333, 0.4996, 0.0128], ["C", 0.9991, 0.8327, 0.0126], ["C", 0.9972, 0.3345, 0.0131], ["Si", 0.1668, 0.6673, 0.0548], ["Si", 0.3325, 0.9995, 0.0552], ["Si", 0.1663, 0.1667, 0.0553], ["Si", 0.3325, 0.4998, 0.055], ["Si", 0.4998, 0.8334, 0.055], ["Si", 0.5, 0.3333, 0.055], ["Si", 0.6664, 0.666, 0.0553], ["Si", 0.8331, 0.0004, 0.0551], ["Si", 0.6668, 0.1674, 0.055], ["Si", 0.8334, 0.4996, 0.0546], ["Si", 0.0001, 0.8332, 0.0547], ["Si", 0.9993, 0.3337, 0.0547], ["C", 0.1667, 0.5, 0.0688], ["C", 0.3333, 0.8333, 0.0688], ["C", 0.1667, 1.0, 0.0688], ["C", 0.3333, 0.3333, 0.0688], ["C", 0.5, 0.6667, 0.0688], ["C", 0.5, 0.1667, 0.0688], ["C", 0.6667, 0.5, 0.0688], ["C", 0.8333, 0.8333, 0.0688], ["C", 0.6667, 1.0, 0.0688], ["C", 0.8333, 0.3333, 0.0688], ["C", 0.0, 0.6667, 0.0688], ["C", 0.0, 0.1667, 0.0688], ["Si", 0.1667, 0.5, 0.1103], ["Si", 0.3333, 0.8333, 0.1103], ["Si", 0.1667, 1.0, 0.1103], ["Si", 0.3333, 0.3333, 0.1103], ["Si", 0.5, 0.6667, 0.1103], ["Si", 0.5, 0.1667, 0.1103], ["Si", 0.6667, 0.5, 0.1103], ["Si", 0.8333, 0.8333, 0.1103], ["Si", 0.6667, 1.0, 0.1103], ["Si", 0.8333, 0.3333, 0.1103], ["Si", 0.0, 0.6667, 0.1103], ["Si", 0.0, 0.1667, 0.1103], ["C", 0.1667, 0.6667, 0.1241], ["C", 0.3333, 0.0, 0.1241], ["C", 0.1667, 0.1667, 0.1241], ["C", 0.3333, 0.5, 0.1241], ["C", 0.5, 0.8333, 0.1241], ["C", 0.5, 0.3333, 0.1241], ["C", 0.6667, 0.6667, 0.1241], ["C", 0.8333, 0.0, 0.1241], ["C", 0.6667, 0.1667, 0.1241], ["C", 0.8333, 0.5, 0.1241], ["C", 0.0, 0.8333, 0.1241], ["C", 0.0, 0.3333, 0.1241], ["Si", 0.1667, 0.6667, 0.1654], ["Si", 0.3333, 0.0, 0.1654], ["Si", 0.1667, 0.1667, 0.1654], ["Si", 0.3333, 0.5, 0.1654], ["Si", 0.5, 0.8333, 0.1654], ["Si", 0.5, 0.3333, 0.1654], ["Si", 0.6667, 0.6667, 0.1654], ["Si", 0.8333, 0.0, 0.1654], ["Si", 0.6667, 0.1667, 0.1654], ["Si", 0.8333, 0.5, 0.1654], ["Si", 0.0, 0.8333, 0.1654], ["Si", 0.0, 0.3333, 0.1654], ["C", 1.0, 0.5, 0.1791], ["C", 0.1667, 0.8333, 0.1791], ["C", 0.0, 0.0, 0.1791], ["C", 0.1667, 0.3333, 0.1791], ["C", 0.3333, 0.6667, 0.1791], ["C", 0.3333, 0.1667, 0.1791], ["C", 0.5, 0.5, 0.1791], ["C", 0.6667, 0.8333, 0.1791], ["C", 0.5, 1.0, 0.1791], ["C", 0.6667, 0.3333, 0.1791], ["C", 0.8333, 0.6667, 0.1791], ["C", 0.8333, 0.1667, 0.1791], ["Si", 1.0, 0.5, 0.2206], ["Si", 0.1667, 0.8333, 0.2206], ["Si", 0.0, 0.0, 0.2206], ["Si", 0.1667, 0.3333, 0.2206], ["Si", 0.3333, 0.6667, 0.2206], ["Si", 0.3333, 0.1667, 0.2206], ["Si", 0.5, 0.5, 0.2206], ["Si", 0.6667, 0.8333, 0.2206], ["Si", 0.5, 1.0, 0.2206], ["Si", 0.6667, 0.3333, 0.2206], ["Si", 0.8333, 0.6667, 0.2206], ["Si", 0.8333, 0.1667, 0.2206], ["C", 0.1667, 0.6667, 0.2344], ["C", 0.3333, 0.0, 0.2344], ["C", 0.1667, 0.1667, 0.2344], ["C", 0.3333, 0.5, 0.2344], ["C", 0.5, 0.8333, 0.2344], ["C", 0.5, 0.3333, 0.2344], ["C", 0.6667, 0.6667, 0.2344], ["C", 0.8333, 0.0, 0.2344], ["C", 0.6667, 0.1667, 0.2344], ["C", 0.8333, 0.5, 0.2344], ["C", 0.0, 0.8333, 0.2344], ["C", 0.0, 0.3333, 0.2344], ["H", 0.1667, 0.6667, 0.2578], ["H", 0.3333, 0.0, 0.2578], ["H", 0.1667, 0.1667, 0.2578], ["H", 0.3333, 0.5, 0.2578], ["H", 0.5, 0.8333, 0.2578], ["H", 0.5, 0.3333, 0.2578], ["H", 0.6667, 0.6667, 0.2578], ["H", 0.8333, 0.0, 0.2578], ["H", 0.6667, 0.1667, 0.2578], ["H", 0.8333, 0.5, 0.2578], ["H", 0.0, 0.8333, 0.2578], ["H", 0.0, 0.3333, 0.2578], ["O", 0.8473, 0.1883, 0.637], ["O", 0.6041, 0.4834, 0.9143], ["O", 0.4973, 0.0963, 0.7794], ["O", 0.1626, 0.3448, 0.6378], ["O", 0.4864, 0.4966, 0.9643], ["O", 0.1536, 0.321, 0.9643], ["Mg", 0.8259, 0.7458, 0.803], ["Mg", 0.3553, 0.0227, 0.9395], ["O", 0.6617, 0.3337, 0.6354], ["Mg", 0.1939, 0.6769, 0.6555], ["O", 0.036, 0.5353, 0.7582], ["O", 0.8263, 0.6669, 0.9634], ["La", 0.0772, 0.2148, 0.82], ["O", 0.7246, 0.4203, 0.8096], ["O", 0.3311, 0.6638, 0.9634], ["O", 0.6822, 0.9838, 0.8499], ["O", 0.2521, 0.8634, 0.7411], ["La", 0.6384, 0.968, 0.9327], ["O", 0.3491, 0.8405, 0.6816], ["Mg", 0.1024, 0.9084, 0.827], ["Mg", 0.0698, 0.7399, 0.7608], ["O", 0.5057, 0.1636, 0.8515], ["O", 0.4878, 0.4905, 0.6361], ["La", 0.843, 0.4913, 0.927], ["Mg", 0.5576, 0.3311, 0.883], ["Mg", 0.9432, 0.3641, 0.7269], ["O", 0.4974, 0.0095, 0.9654], ["Mg", 0.3484, 0.8983, 0.7801], ["O", 0.6624, 0.8288, 0.6359], ["O", 0.927, 0.7723, 0.9074], ["La", 0.4259, 0.8765, 0.8659], ["O", 1.0, 0.0054, 0.9643], ["O", 0.88, 0.0667, 0.9074], ["Mg", 0.4891, 0.5499, 0.8905], ["O", 0.7436, 0.3197, 0.7441], ["Mg", 0.3482, 0.0084, 0.6594], ["O", 0.3384, 0.1723, 0.6376], ["O", 0.9148, 0.929, 0.6997], ["O", 0.364, 0.7273, 0.7806], ["Mg", 0.3303, 0.5036, 0.6618], ["Mg", 0.546, 0.7389, 0.7722], ["La", 0.256, 0.3709, 0.7491], ["O", 0.6344, 0.7276, 0.8088], ["Mg", 0.9929, 0.3739, 0.6588], ["O", 0.6882, 0.9457, 0.7643], ["Mg", 0.4838, 0.3251, 0.9427], ["O", 0.0868, 0.6065, 0.9009], ["La", 0.8213, 0.8833, 0.8774], ["O", 0.5312, 0.4739, 0.8529], ["O", 0.2092, 0.8876, 0.8618], ["O", 0.2964, 0.4756, 0.9048], ["O", 0.6157, 0.7543, 0.9038], ["O", 0.0157, 0.5318, 0.6353], ["La", 0.3724, 0.1017, 0.7261], ["Mg", 0.2109, 0.703, 0.9365], ["O", 0.4075, 0.1784, 0.908], ["Mg", 0.6962, 0.1449, 0.769], ["Mg", 0.6857, 0.1911, 0.6584], ["O", 0.9064, 0.7306, 0.8426], ["La", 0.9796, 0.7954, 0.6728], ["O", 0.2812, 0.4255, 0.802], ["Mg", 0.3093, 0.4867, 0.9461], ["O", 0.7692, 0.4187, 0.876], ["O", 0.1741, 0.8367, 0.6366], ["O", 0.2879, 0.193, 0.7642], ["O", 0.3445, 0.3543, 0.6967], ["La", 0.1138, 0.1575, 0.6751], ["O", 0.3342, 0.1634, 0.965], ["Mg", 0.649, 0.6586, 0.6561], ["O", 0.0152, 0.5223, 0.9627], ["Mg", 0.3079, 0.092, 0.8713], ["O", 0.4703, 0.5875, 0.744], ["O", 0.1606, 0.8058, 0.7997], ["O", 0.4979, 0.6732, 0.6834], ["Mg", 0.7058, 0.3677, 0.7035], ["O", 0.9372, 0.9614, 0.8054], ["La", 0.162, 0.5816, 0.8082], ["O", 0.8471, 0.3231, 0.6883], ["O", 0.1718, 0.8432, 0.9614], ["O", 0.0073, 0.9891, 0.6377], ["O", 0.0395, 0.3805, 0.8468], ["O", 0.3423, 0.6648, 0.6342], ["Mg", 0.82, 0.4852, 0.7708], ["O", 0.3846, 0.8795, 0.9137], ["Mg", 0.0343, 0.7308, 0.8784], ["Mg", 0.6556, 0.6574, 0.9411], ["Mg", 0.7421, 0.5324, 0.8455], ["O", 0.3319, 0.6405, 0.8487], ["O", 0.6664, 0.8205, 0.9649], ["Mg", 0.992, 0.1614, 0.943], ["O", 0.8232, 0.6771, 0.6356], ["Mg", 0.5078, 0.3379, 0.6597], ["O", 0.8723, 0.6964, 0.7651], ["O", 0.8271, 0.1583, 0.9637], ["O", 0.531, 0.1936, 0.6863], ["O", 0.2025, 0.0109, 0.6888], ["O", 0.8387, 0.1769, 0.8013], ["Mg", 0.5289, 0.544, 0.7083], ["O", 0.1663, 0.5205, 0.6865], ["O", 0.6739, 0.5237, 0.688], ["O", 0.2227, 0.1268, 0.836], ["O", 0.6603, 0.3388, 0.9629], ["La", 0.3217, 0.7003, 0.7198], ["Mg", 0.453, 0.573, 0.8272], ["Mg", 0.9941, 0.8418, 0.9464], ["O", 0.0139, 0.2229, 0.7344], ["La", 0.4539, 0.2546, 0.8078], ["O", 0.517, 0.0083, 0.6368], ["Mg", 0.7391, 0.9565, 0.8093], ["La", 0.9063, 0.9785, 0.7466], ["Mg", 0.5028, 0.8285, 0.657], ["Mg", 0.1729, 0.5057, 0.8791], ["La", 0.7702, 0.2441, 0.8448]]}, "structure_after_r2scan": {"lattice_angstrom": [[9.228, 5.328, 0.0], [-9.228, 5.328, 0.0], [0.0, 0.0, 45.662]], "sites_fractional": [["Si", 0.0024, 0.5069, 0.5998], ["Si", 0.1696, 0.8347, 0.5999], ["Si", 0.0015, 0.9973, 0.6015], ["Si", 0.1656, 0.3347, 0.6009], ["Si", 0.3373, 0.6669, 0.5981], ["Si", 0.3348, 0.1688, 0.6013], ["Si", 0.4986, 0.4976, 0.5994], ["Si", 0.6693, 0.8351, 0.6001], ["Si", 0.5059, 0.0032, 0.5999], ["Si", 0.6681, 0.3349, 0.6001], ["Si", 0.8319, 0.6671, 0.5995], ["Si", 0.8378, 0.1703, 0.601], ["C", 0.1705, 0.6697, 0.5859], ["C", 0.3364, 0.0026, 0.5873], ["C", 0.1669, 0.1674, 0.5878], ["C", 0.333, 0.4981, 0.5861], ["C", 0.503, 0.8357, 0.586], ["C", 0.5003, 0.3331, 0.5863], ["C", 0.6653, 0.6664, 0.5861], ["C", 0.8369, 0.002, 0.5874], ["C", 0.6705, 0.1687, 0.5864], ["C", 0.8341, 0.5018, 0.5864], ["C", 0.0018, 0.8329, 0.5866], ["C", 0.002, 0.3375, 0.5868], ["Si", 0.1671, 0.6673, 0.5448], ["Si", 0.3339, 0.0006, 0.5454], ["Si", 0.1665, 0.1668, 0.5457], ["Si", 0.3329, 0.499, 0.5448], ["Si", 0.5007, 0.8341, 0.5448], ["Si", 0.4998, 0.333, 0.5451], ["Si", 0.6661, 0.6664, 0.545], ["Si", 0.8342, 0.0005, 0.5456], ["Si", 0.6674, 0.1669, 0.5452], ["Si", 0.8333, 0.5001, 0.5451], ["Si", 0.0003, 0.8333, 0.5452], ["Si", 0.0003, 0.3339, 0.5453], ["C", 0.1667, 0.5, 0.5314], ["C", 0.3333, 0.8333, 0.5314], ["C", 0.1667, 1.0, 0.5314], ["C", 0.3333, 0.3333, 0.5314], ["C", 0.5, 0.6667, 0.5314], ["C", 0.5, 0.1667, 0.5314], ["C", 0.6667, 0.5, 0.5314], ["C", 0.8333, 0.8333, 0.5314], ["C", 0.6667, 1.0, 0.5314], ["C", 0.8333, 0.3333, 0.5314], ["C", 0.0, 0.6667, 0.5314], ["C", 0.0, 0.1667, 0.5314], ["Si", 0.1667, 0.5, 0.4899], ["Si", 0.3333, 0.8333, 0.4899], ["Si", 0.1667, 1.0, 0.4899], ["Si", 0.3333, 0.3333, 0.4899], ["Si", 0.5, 0.6667, 0.4899], ["Si", 0.5, 0.1667, 0.4899], ["Si", 0.6667, 0.5, 0.4899], ["Si", 0.8333, 0.8333, 0.4899], ["Si", 0.6667, 1.0, 0.4899], ["Si", 0.8333, 0.3333, 0.4899], ["Si", 0.0, 0.6667, 0.4899], ["Si", 0.0, 0.1667, 0.4899], ["C", 0.1667, 0.6667, 0.4761], ["C", 0.3333, 0.0, 0.4761], ["C", 0.1667, 0.1667, 0.4761], ["C", 0.3333, 0.5, 0.4761], ["C", 0.5, 0.8333, 0.4761], ["C", 0.5, 0.3333, 0.4761], ["C", 0.6667, 0.6667, 0.4761], ["C", 0.8333, 0.0, 0.4761], ["C", 0.6667, 0.1667, 0.4761], ["C", 0.8333, 0.5, 0.4761], ["C", 0.0, 0.8333, 0.4761], ["C", 0.0, 0.3333, 0.4761], ["Si", 0.1667, 0.6667, 0.4347], ["Si", 0.3333, 0.0, 0.4347], ["Si", 0.1667, 0.1667, 0.4347], ["Si", 0.3333, 0.5, 0.4347], ["Si", 0.5, 0.8333, 0.4347], ["Si", 0.5, 0.3333, 0.4347], ["Si", 0.6667, 0.6667, 0.4347], ["Si", 0.8333, 0.0, 0.4347], ["Si", 0.6667, 0.1667, 0.4347], ["Si", 0.8333, 0.5, 0.4347], ["Si", 0.0, 0.8333, 0.4347], ["Si", 0.0, 0.3333, 0.4347], ["C", 1.0, 0.5, 0.4211], ["C", 0.1667, 0.8333, 0.4211], ["C", 0.0, 0.0, 0.4211], ["C", 0.1667, 0.3333, 0.4211], ["C", 0.3333, 0.6667, 0.4211], ["C", 0.3333, 0.1667, 0.4211], ["C", 0.5, 0.5, 0.4211], ["C", 0.6667, 0.8333, 0.4211], ["C", 0.5, 1.0, 0.4211], ["C", 0.6667, 0.3333, 0.4211], ["C", 0.8333, 0.6667, 0.4211], ["C", 0.8333, 0.1667, 0.4211], ["Si", 1.0, 0.5, 0.3796], ["Si", 0.1667, 0.8333, 0.3796], ["Si", 0.0, 0.0, 0.3796], ["Si", 0.1667, 0.3333, 0.3796], ["Si", 0.3333, 0.6667, 0.3796], ["Si", 0.3333, 0.1667, 0.3796], ["Si", 0.5, 0.5, 0.3796], ["Si", 0.6667, 0.8333, 0.3796], ["Si", 0.5, 1.0, 0.3796], ["Si", 0.6667, 0.3333, 0.3796], ["Si", 0.8333, 0.6667, 0.3796], ["Si", 0.8333, 0.1667, 0.3796], ["C", 0.1667, 0.6667, 0.3658], ["C", 0.3333, 0.0, 0.3658], ["C", 0.1667, 0.1667, 0.3658], ["C", 0.3333, 0.5, 0.3658], ["C", 0.5, 0.8333, 0.3658], ["C", 0.5, 0.3333, 0.3658], ["C", 0.6667, 0.6667, 0.3658], ["C", 0.8333, 0.0, 0.3658], ["C", 0.6667, 0.1667, 0.3658], ["C", 0.8333, 0.5, 0.3658], ["C", 0.0, 0.8333, 0.3658], ["C", 0.0, 0.3333, 0.3658], ["H", 0.1667, 0.6667, 0.3423], ["H", 0.3333, 0.0, 0.3423], ["H", 0.1667, 0.1667, 0.3423], ["H", 0.3333, 0.5, 0.3423], ["H", 0.5, 0.8333, 0.3423], ["H", 0.5, 0.3333, 0.3423], ["H", 0.6667, 0.6667, 0.3423], ["H", 0.8333, 0.0, 0.3423], ["H", 0.6667, 0.1667, 0.3423], ["H", 0.8333, 0.5, 0.3423], ["H", 0.0, 0.8333, 0.3423], ["H", 0.0, 0.3333, 0.3423], ["Si", 0.0017, 0.502, 0.9987], ["Si", 0.168, 0.8335, 0.9993], ["Si", 0.9981, 0.0001, 0.0003], ["Si", 0.16, 0.3275, 0.0002], ["Si", 0.3324, 0.6658, 0.9996], ["Si", 0.3299, 0.1636, 0.0005], ["Si", 0.4942, 0.4956, 0.001], ["Si", 0.6656, 0.8296, 0.0009], ["Si", 0.4986, 0.0009, 0.0011], ["Si", 0.6641, 0.3313, 0.9991], ["Si", 0.8288, 0.6618, 0.0002], ["Si", 0.8291, 0.1648, 0.9995], ["C", 0.167, 0.6677, 0.0132], ["C", 0.3306, 0.9978, 0.0142], ["C", 0.1642, 0.1645, 0.0142], ["C", 0.3287, 0.4972, 0.0136], ["C", 0.4992, 0.8323, 0.0135], ["C", 0.498, 0.3314, 0.0138], ["C", 0.6634, 0.6622, 0.014], ["C", 0.8312, 0.9986, 0.0138], ["C", 0.6654, 0.1669, 0.0138], ["C", 0.8325, 0.4978, 0.0129], ["C", 0.9983, 0.831, 0.0126], ["C", 0.9964, 0.3326, 0.0131], ["Si", 0.1668, 0.667, 0.0548], ["Si", 0.3325, 0.9992, 0.0553], ["Si", 0.1662, 0.1663, 0.0552], ["Si", 0.3322, 0.4993, 0.055], ["Si", 0.4997, 0.833, 0.055], ["Si", 0.4998, 0.3329, 0.0551], ["Si", 0.6661, 0.6656, 0.0553], ["Si", 0.833, 0.0001, 0.0551], ["Si", 0.6668, 0.1671, 0.055], ["Si", 0.8332, 0.4993, 0.0547], ["Si", 1.0, 0.8328, 0.0547], ["Si", 0.999, 0.3333, 0.0547], ["C", 0.1667, 0.5, 0.0688], ["C", 0.3333, 0.8333, 0.0688], ["C", 0.1667, 1.0, 0.0688], ["C", 0.3333, 0.3333, 0.0688], ["C", 0.5, 0.6667, 0.0688], ["C", 0.5, 0.1667, 0.0688], ["C", 0.6667, 0.5, 0.0688], ["C", 0.8333, 0.8333, 0.0688], ["C", 0.6667, 1.0, 0.0688], ["C", 0.8333, 0.3333, 0.0688], ["C", 0.0, 0.6667, 0.0688], ["C", 0.0, 0.1667, 0.0688], ["Si", 0.1667, 0.5, 0.1103], ["Si", 0.3333, 0.8333, 0.1103], ["Si", 0.1667, 1.0, 0.1103], ["Si", 0.3333, 0.3333, 0.1103], ["Si", 0.5, 0.6667, 0.1103], ["Si", 0.5, 0.1667, 0.1103], ["Si", 0.6667, 0.5, 0.1103], ["Si", 0.8333, 0.8333, 0.1103], ["Si", 0.6667, 1.0, 0.1103], ["Si", 0.8333, 0.3333, 0.1103], ["Si", 0.0, 0.6667, 0.1103], ["Si", 0.0, 0.1667, 0.1103], ["C", 0.1667, 0.6667, 0.1241], ["C", 0.3333, 0.0, 0.1241], ["C", 0.1667, 0.1667, 0.1241], ["C", 0.3333, 0.5, 0.1241], ["C", 0.5, 0.8333, 0.1241], ["C", 0.5, 0.3333, 0.1241], ["C", 0.6667, 0.6667, 0.1241], ["C", 0.8333, 0.0, 0.1241], ["C", 0.6667, 0.1667, 0.1241], ["C", 0.8333, 0.5, 0.1241], ["C", 0.0, 0.8333, 0.1241], ["C", 0.0, 0.3333, 0.1241], ["Si", 0.1667, 0.6667, 0.1654], ["Si", 0.3333, 0.0, 0.1654], ["Si", 0.1667, 0.1667, 0.1654], ["Si", 0.3333, 0.5, 0.1654], ["Si", 0.5, 0.8333, 0.1654], ["Si", 0.5, 0.3333, 0.1654], ["Si", 0.6667, 0.6667, 0.1654], ["Si", 0.8333, 0.0, 0.1654], ["Si", 0.6667, 0.1667, 0.1654], ["Si", 0.8333, 0.5, 0.1654], ["Si", 0.0, 0.8333, 0.1654], ["Si", 0.0, 0.3333, 0.1654], ["C", 1.0, 0.5, 0.1791], ["C", 0.1667, 0.8333, 0.1791], ["C", 0.0, 0.0, 0.1791], ["C", 0.1667, 0.3333, 0.1791], ["C", 0.3333, 0.6667, 0.1791], ["C", 0.3333, 0.1667, 0.1791], ["C", 0.5, 0.5, 0.1791], ["C", 0.6667, 0.8333, 0.1791], ["C", 0.5, 1.0, 0.1791], ["C", 0.6667, 0.3333, 0.1791], ["C", 0.8333, 0.6667, 0.1791], ["C", 0.8333, 0.1667, 0.1791], ["Si", 1.0, 0.5, 0.2206], ["Si", 0.1667, 0.8333, 0.2206], ["Si", 0.0, 0.0, 0.2206], ["Si", 0.1667, 0.3333, 0.2206], ["Si", 0.3333, 0.6667, 0.2206], ["Si", 0.3333, 0.1667, 0.2206], ["Si", 0.5, 0.5, 0.2206], ["Si", 0.6667, 0.8333, 0.2206], ["Si", 0.5, 1.0, 0.2206], ["Si", 0.6667, 0.3333, 0.2206], ["Si", 0.8333, 0.6667, 0.2206], ["Si", 0.8333, 0.1667, 0.2206], ["C", 0.1667, 0.6667, 0.2344], ["C", 0.3333, 0.0, 0.2344], ["C", 0.1667, 0.1667, 0.2344], ["C", 0.3333, 0.5, 0.2344], ["C", 0.5, 0.8333, 0.2344], ["C", 0.5, 0.3333, 0.2344], ["C", 0.6667, 0.6667, 0.2344], ["C", 0.8333, 0.0, 0.2344], ["C", 0.6667, 0.1667, 0.2344], ["C", 0.8333, 0.5, 0.2344], ["C", 0.0, 0.8333, 0.2344], ["C", 0.0, 0.3333, 0.2344], ["H", 0.1667, 0.6667, 0.2578], ["H", 0.3333, 0.0, 0.2578], ["H", 0.1667, 0.1667, 0.2578], ["H", 0.3333, 0.5, 0.2578], ["H", 0.5, 0.8333, 0.2578], ["H", 0.5, 0.3333, 0.2578], ["H", 0.6667, 0.6667, 0.2578], ["H", 0.8333, 0.0, 0.2578], ["H", 0.6667, 0.1667, 0.2578], ["H", 0.8333, 0.5, 0.2578], ["H", 0.0, 0.8333, 0.2578], ["H", 0.0, 0.3333, 0.2578], ["O", 0.8466, 0.186, 0.6368], ["O", 0.6051, 0.4761, 0.9143], ["O", 0.4904, 0.0694, 0.7817], ["O", 0.1617, 0.3409, 0.6377], ["O", 0.4847, 0.4917, 0.9644], ["O", 0.1511, 0.3179, 0.9644], ["Mg", 0.8222, 0.7269, 0.8032], ["Mg", 0.3517, 0.0151, 0.9404], ["O", 0.6613, 0.3304, 0.6354], ["Mg", 0.1955, 0.6735, 0.6552], ["O", 0.0236, 0.507, 0.7595], ["O", 0.8243, 0.6629, 0.9635], ["La", 0.0754, 0.1955, 0.8195], ["O", 0.72, 0.3983, 0.8105], ["O", 0.3296, 0.6586, 0.9636], ["O", 0.6812, 0.9662, 0.8499], ["O", 0.2444, 0.8394, 0.7416], ["La", 0.636, 0.9622, 0.9336], ["O", 0.3538, 0.8403, 0.6824], ["Mg", 0.0994, 0.8858, 0.8275], ["Mg", 0.0608, 0.7126, 0.7609], ["O", 0.5042, 0.1459, 0.8522], ["O", 0.49, 0.4894, 0.6359], ["La", 0.8412, 0.4856, 0.928], ["Mg", 0.5547, 0.3176, 0.8836], ["Mg", 0.9332, 0.339, 0.7283], ["O", 0.4971, 0.0058, 0.9656], ["Mg", 0.3384, 0.8727, 0.7809], ["O", 0.6628, 0.8279, 0.6357], ["O", 0.9354, 0.7675, 0.9078], ["La", 0.4238, 0.8514, 0.867], ["O", 0.998, 0.0012, 0.9643], ["O", 0.8775, 0.0609, 0.9074], ["Mg", 0.488, 0.5378, 0.8904], ["O", 0.7301, 0.2947, 0.7445], ["Mg", 0.3484, 0.006, 0.6587], ["O", 0.3376, 0.1696, 0.6375], ["O", 0.9088, 0.9136, 0.6994], ["O", 0.3574, 0.7033, 0.7813], ["Mg", 0.3319, 0.4996, 0.6606], ["Mg", 0.5408, 0.7195, 0.7727], ["La", 0.2601, 0.3554, 0.7481], ["O", 0.6301, 0.7083, 0.8089], ["Mg", 0.9922, 0.3695, 0.6586], ["O", 0.6785, 0.926, 0.7637], ["Mg", 0.4818, 0.3193, 0.943], ["O", 0.0867, 0.5916, 0.9013], ["La", 0.8223, 0.8715, 0.8787], ["O", 0.5291, 0.457, 0.8532], ["O", 0.2098, 0.866, 0.8612], ["O", 0.2964, 0.461, 0.9052], ["O", 0.6123, 0.7446, 0.9036], ["O", 0.0153, 0.5286, 0.6355], ["La", 0.376, 0.0777, 0.7256], ["Mg", 0.2058, 0.6946, 0.9375], ["O", 0.4032, 0.1679, 0.9083], ["Mg", 0.6878, 0.1231, 0.7701], ["Mg", 0.6848, 0.1864, 0.6576], ["O", 0.9024, 0.7129, 0.8433], ["La", 0.979, 0.786, 0.6717], ["O", 0.281, 0.4024, 0.8016], ["Mg", 0.3081, 0.4816, 0.9465], ["O", 0.7662, 0.3997, 0.8769], ["O", 0.1772, 0.834, 0.6365], ["O", 0.3034, 0.184, 0.7623], ["O", 0.3463, 0.3529, 0.6947], ["La", 0.116, 0.1518, 0.6744], ["O", 0.333, 0.1592, 0.9651], ["Mg", 0.6506, 0.6587, 0.6555], ["O", 0.0141, 0.5207, 0.9629], ["Mg", 0.308, 0.0704, 0.8718], ["O", 0.4705, 0.575, 0.7433], ["O", 0.1493, 0.7789, 0.8], ["O", 0.5011, 0.6704, 0.6832], ["Mg", 0.7055, 0.3588, 0.7036], ["O", 0.9326, 0.9421, 0.8049], ["La", 0.1561, 0.5586, 0.8084], ["O", 0.8475, 0.3126, 0.6891], ["O", 0.1711, 0.8392, 0.9618], ["O", 0.008, 0.9861, 0.6374], ["O", 0.0361, 0.3592, 0.847], ["O", 0.3438, 0.6634, 0.6341], ["Mg", 0.8114, 0.4601, 0.7714], ["O", 0.3824, 0.8719, 0.9141], ["Mg", 0.035, 0.7154, 0.8788], ["Mg", 0.6517, 0.6501, 0.9419], ["Mg", 0.7392, 0.5139, 0.8461], ["O", 0.3277, 0.6177, 0.849], ["O", 0.6647, 0.8158, 0.965], ["Mg", 0.9902, 0.1566, 0.9434], ["O", 0.8218, 0.6724, 0.6352], ["Mg", 0.5076, 0.3346, 0.6596], ["O", 0.8633, 0.6702, 0.7655], ["O", 0.825, 0.1551, 0.9635], ["O", 0.5309, 0.1872, 0.686], ["O", 0.2029, 0.0053, 0.6892], ["O", 0.8343, 0.1578, 0.8012], ["Mg", 0.5313, 0.5373, 0.7073], ["O", 0.1682, 0.5179, 0.6859], ["O", 0.6785, 0.5182, 0.6881], ["O", 0.2157, 0.1036, 0.8367], ["O", 0.66, 0.3358, 0.963], ["La", 0.3258, 0.6877, 0.7187], ["Mg", 0.4485, 0.5518, 0.8272], ["Mg", 0.9935, 0.8371, 0.9472], ["O", 0.0151, 0.2064, 0.7343], ["La", 0.4508, 0.2321, 0.8085], ["O", 0.5154, 0.0049, 0.6365], ["Mg", 0.7355, 0.9375, 0.8093], ["La", 0.8964, 0.9598, 0.7456], ["Mg", 0.5041, 0.8269, 0.6567], ["Mg", 0.1678, 0.4851, 0.8798], ["La", 0.7678, 0.2252, 0.8454]]}, "definitions": "The barrier for holes is the channel's valence edge less the insulator's, and that for electrons is the insulator's conduction edge less the channel's. By our own rule, the glass's valence edge passes over one filled level for every 20 anions, which in oxides usually puts it 0.2 to 0.7 eV under the highest, and with nitrogen can put it further. Its conduction edge passes over up to as many empty levels that are spread over fewer than ten atoms.", "run_times": ["r²SCAN and HSE06 on the channel's crystal (8 atoms): 8 s on 16 vCPUs (Intel Xeon).", "melt, quench and vibrations of the glass with PET-MAD, 6 runs (114 atoms): 1,351 to 1,488 s each on 4 vCPUs (Intel Xeon).", "r²SCAN relaxation of the glass in the DFT code, 6 runs (114 atoms): 117 to 315 s each on 16 vCPUs (AMD EPYC, Intel Xeon).", "levels of the glass in the DFT code, once with HSE06 and twice with dielectric-dependent PBE0, 6 runs (114 atoms): 293 to 577 s each on 16 vCPUs (AMD EPYC, Intel Xeon).", "melt and quench of the insulator on the channel with PET-MAD, 10 runs (281 atoms): 624 to 1,552 s each on 16 vCPUs (AMD EPYC, Intel Xeon).", "r²SCAN relaxation of the stack in the DFT code, 10 runs (377 atoms): 259 to 656 s each on 16 vCPUs (Intel Xeon)."]}